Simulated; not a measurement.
{"formula": "Li2ScPuSe4", "space_group": "P2/m", "property": "electric field gradients and quadrupole couplings", "method": {"name": "r²SCAN", "program": "dft", "known_error": "In our tests on 74 crystals, none a known magnet or with a U, 83 quadrupole couplings lay typically 10% from the measured ones, but small ones can be far off, and in four salts with nearly degenerate d orbitals Fe's Mössbauer splittings were mostly 1.6 to 3 times too large."}, "notes": ["The gradients are for atoms at rest. Vzz is the tensor's principal value of largest size. A coupling is the size of eQVzz/h, for the isotope's tabulated quadrupole moment Q (Stone, IAEA, INDC(NDS)-0833, 2021). A site's number counts its element's sites in the structure's order.", "Spin–orbit coupling is left out, which can move the gradients at and beside Pu. In our tests it moved some heavy elements' by next to nothing, and Bi's in Bi₂Se₃ by over half.", "The gradients are those of the magnetic state, whose order, uneven filling of the orbitals or slight distortion can give a site a gradient or an asymmetry that the structure's symmetry forbids. Where it makes a site's atoms differ, the largest is given. An NQR line leaves out the hyperfine field of that order, which would split it.", "The remaining notes are on the crystal's structure and ground state.", "A partly filled 5f shell has several states in r²SCAN, and a calculation can end in one that is up to 0.1 eV per atom above the lowest, with another gap and another ranking of the magnetic orders.", "r²SCAN puts the filled 5f levels of plutonium too high and the empty ones too low, so the real gap may be much wider than r²SCAN's.", "With spin–orbit coupling a gap in r²SCAN is usually too narrow, so it needn't be nearer the real one than the gap without.", "r²SCAN can choose the wrong magnetic order, or give one to a crystal that really has none."], "caution": "Some of these results are doubtful; see the notes after them.", "values": {"sites": {"Li1": {"Vzz_1e21_V_per_m2": -0.007, "asymmetry": 0.91, "isotope": "7Li", "quadrupole_coupling_size_MHz": 0.0066, "highest_NQR_line_MHz": 0.0037}, "Li2": {"Vzz_1e21_V_per_m2": 0.02, "asymmetry": 0.04, "isotope": "7Li", "quadrupole_coupling_size_MHz": 0.019, "highest_NQR_line_MHz": 0.009}, "Sc": {"Vzz_1e21_V_per_m2": -0.62, "asymmetry": 0.8, "Vzz_axis": "towards a neighbouring Se", "isotope": "45Sc", "quadrupole_coupling_size_MHz": 3.32, "highest_NQR_line_MHz": 0.663}, "Pu": {"Vzz_1e21_V_per_m2": null}, "Se1": {"Vzz_1e21_V_per_m2": -4.59, "asymmetry": 0.56}, "Se2": {"Vzz_1e21_V_per_m2": 5.38, "asymmetry": 0.76}}}, "structure": {"cell": {"a": 6.841, "b": 4.027, "c": 6.965, "beta": 109.9}, "sites": [["Li", "1a", 0, 0, 0], ["Li", "1f", 0, 0.5, 0.5], ["Sc", "1e", 0.5, 0.5, 0], ["Pu", "1g", 0.5, 0, 0.5], ["Se", "2m", 0.2564, 0, 0.766], ["Se", "2n", 0.248, 0.5, 0.2319]], "relaxed_in": "r²SCAN", "starting_structure": "a calculated one from the Alexandria database"}, "ground_state": {"method": "r²SCAN", "program": "dft", "energy_above_hull_meV_per_atom": 19, "magnetic_order": "ferromagnetic", "kind_of_order_is_decided_in_this_method": false}, "notes_on_the_results": {"notes": ["In 10²¹ V/m², Vzz comes out as +9.45 (asymmetry 0.35) at Pu. That isn't given as a value, since the f shell may be partly filled, and this calculation can't be relied on for which of its orbitals are filled.", "Where the asymmetry is near 1, Vzz's sign and axis say little.", "The remaining notes are on the crystal's structure and ground state.", "The ground state's moments on plutonium are the spins alone, without the orbital moments that spin–orbit coupling brings. The real moments on plutonium, and their order, may be quite different, or they may vanish.", "The magnetic order is undecided, since the lowest states are too close to rank with confidence.", "The gap depends on the order: in r²SCAN and on the same k-points, another state, with opposed spins and no net moment, has a gap that is 0.31 eV wider."]}, "run_times": {"this_property": ["r²SCAN single point with electric field gradients (8 atoms, 240 k-points, spin-polarised): 38 s on 16 vCPUs (Intel Xeon)."]}}